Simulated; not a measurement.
{"formula": "Cu2ZrSe3", "space_group": "P2_1/m", "property": "spin–orbit splittings at the band edges", "method": {"name": "r²SCAN with spin–orbit coupling", "program": "dft", "known_error": "In our tests on 11 semiconductors with no atom heavier than tellurium, r²SCAN's split-off energies were typically 5% under the measured ones (in Carrier and Wei, arXiv:cond-mat/0403409), while its gaps are usually too narrow, and its spin splittings have had only one test against measurement (Sakano et al., arXiv:1205.3005)."}, "notes": ["The bands, and so the gap, were made self-consistent with spin–orbit coupling, with no atom moved.", "The crystal has an inversion, which with time reversal keeps every level twofold, so no band's spins are split.", "Coordinates of k are in the reciprocal axes of the conventional cell.", "The remaining notes are on the crystal's structure and ground state.", "r²SCAN+rVV10 puts Cu's and Ag's filled d levels too high, so such a compound's gap is typically 0.6 to 1.1 eV too narrow, and can close."], "structure": {"cell": {"a": 6.99, "b": 3.777, "c": 10.033, "beta": 101}, "sites": [["Cu", "2e", 0.0574, 0.25, 0.424], ["Cu", "2e", 0.582, 0.25, 0.0835], ["Zr", "2e", 0.2465, 0.25, 0.7058], ["Se", "2e", 0.5907, 0.25, 0.8388], ["Se", "2e", 0.7245, 0.25, 0.4955], ["Se", "2e", 0.935, 0.25, 0.1767]], "relaxed_in": "r²SCAN+rVV10", "starting_structure": "a calculated one from the Alexandria database"}, "values": {"r²SCAN_gap_without_the_coupling_eV": 0.48, "r²SCAN_gap_with_the_coupling_eV": 0.48, "valence_top_at": "zone-boundary point k = (0.5, 0, 0)", "conduction_bottom_at": "near k = (0.17, 0, −0.42)", "valence_spin_splitting_meV": 0, "valence_spin_splitting_coefficient_α_eV_Å": 0, "conduction_spin_splitting_meV": 0, "conduction_spin_splitting_coefficient_α_eV_Å": 0}, "ground_state": {"method": "r²SCAN+rVV10", "program": "dft", "energy_above_hull_meV_per_atom": 45, "magnetic_order": "none"}, "notes_on_the_results": {"notes": ["Without the coupling, neither edge is a threefold level that lies clear of the other bands, so no split-off energy is given.", "The remaining notes are on the crystal's structure and ground state.", "The crystal lies 45 meV per atom above another structure of this formula, one built by analogy with a form of Cu₂ZrTe₃, in space group C2/m."]}, "run_times": {"this_property": ["r²SCAN single point, 2 runs (12 atoms): 11 s (36 k-points) and 30 s (150 k-points) on 4 vCPUs (AMD EPYC).", "r²SCAN single point with band energies, 2 runs (12 atoms, 80 k-points): 10 s (bands at 50 k-points) and 14 s (bands at 150 k-points) on 16 vCPUs (AMD EPYC).", "r²SCAN single point with band energies, 2 runs (12 atoms, 80 k-points): 16 s (bands at 10 k-points) and 21 s (bands at 20 k-points) on 4 vCPUs (AMD EPYC).", "r²SCAN+SOC single point with band energies (12 atoms, 60 k-points, with a search for the band edges over many further k-points): 20 s on 16 vCPUs (AMD EPYC).", "Together these used 17 vCPU-minutes."]}}